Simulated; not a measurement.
{"formula": "ScC", "space_group": "Pnma", "property": "electric field gradients and quadrupole couplings", "method": {"name": "r²SCAN", "program": "dft", "known_error": "In our tests on 74 crystals, 83 quadrupole couplings of various elements lay typically 10% from the measured ones, and within 25% four times in five, though small ones can be far off."}, "notes": ["The gradients are for atoms at rest. Vzz is the tensor's principal value of largest size. A coupling is the size of eQVzz/h, for the isotope's tabulated quadrupole moment Q (Stone, IAEA, INDC(NDS)-0833, 2021). A site's number counts its element's sites in the structure's order."], "caution": "Some of these results are doubtful; see the notes after them.", "values": {"sites": {"Sc1": {"Vzz_1e21_V_per_m2": 2.48, "asymmetry": 0.37, "Vzz_axis": "at 81° to its shortest bond (to C)", "isotope": "45Sc", "quadrupole_coupling_size_MHz": 13.2, "highest_NQR_line_MHz": 2.79}, "Sc2": {"Vzz_1e21_V_per_m2": -3.2, "asymmetry": 0.31, "Vzz_axis": "along b", "isotope": "45Sc", "quadrupole_coupling_size_MHz": 17.0, "highest_NQR_line_MHz": 3.61}, "C": {"Vzz_1e21_V_per_m2": 1.2, "asymmetry": 0.28}}}, "structure": {"cell": {"a": 6.002, "b": 4.715, "c": 7.026}, "sites": [["Sc", "4c", 0.0654, 0.25, 0.1437], ["Sc", "4c", 0.1074, 0.25, 0.5991], ["C", "8d", 0.2492, 0.0833, 0.8793]], "relaxed_in": "r²SCAN", "starting_structure": "a calculated one from the Alexandria database"}, "ground_state": {"method": "r²SCAN", "program": "dft", "energy_above_hull_meV_per_atom": 8, "magnetic_order": "none"}, "notes_on_the_results": {"notes": ["At C, a coarser mesh of k-points may change the gradient by up to a quarter, or by 0.04 × 10²¹ V/m² where it is small."]}, "run_times": {"this_property": ["r²SCAN single point with electric field gradients, 2 runs (16 atoms): 10 s (420 k-points) and 12 s (980 k-points) on 16 vCPUs (AMD EPYC)."]}}